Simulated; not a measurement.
{"formula": "Ca2Fe2N3", "space_group": "C2/m", "property": "band gap", "method": {"name": "HSE06, without phonons or spin–orbit coupling", "program": "dft", "known_error": "In our tests on 44 magnetic insulators of 3d metals, HSE06 missed the measured gap, mostly an edge of absorption, by 0.7 eV on average, and was usually too wide."}, "notes": ["Whether the gap is direct is judged in the zone of the magnetic cell, which is twice as large as the crystal's primitive cell and folds its bands.", "HSE06 can open a false gap in a magnetic chalcogenide, pnictide or intermetallic compound of V, Cr, Fe, Co or Ni that is really a metal, or make a real gap far too wide: in one of our tests three times the measured one.", "The remaining notes are on the crystal's structure and ground state.", "r²SCAN can choose the wrong magnetic order, or give one to a crystal that really has none.", "r²SCAN puts the magnetic metals Cr, Fe and Co too low in energy beside many of their compounds, so this crystal's energy above the hull may be too high."], "caution": "The crystal's structure or ground state is in some doubt; see the notes after the results.", "structure": {"cell": {"a": 10.505, "b": 3.36, "c": 5.47, "beta": 106.59}, "sites": [["Ca", "4i", 0.3887, 0, 0.6885], ["Fe", "4i", 0.1531, 0, 0.8897], ["N", "2a", 0, 0, 0], ["N", "4i", 0.2943, 0, 0.2396]], "relaxed_in": "r²SCAN", "starting_structure": "a calculated one, made by putting other elements into a structure from the Materials Project or the Crystallography Open Database and relaxing it with the learned potential PET-OMat"}, "values": {"band_gap_eV": 1.4, "gap_type": "indirect", "least_direct_gap_eV": 1.59}, "ground_state": {"method": "r²SCAN", "program": "dft", "energy_above_hull_meV_per_atom": 6, "band_gap_eV": 0.64, "magnetic_order": "antiferromagnetic"}, "notes_on_the_results": {"notes": ["The remaining notes are on the crystal's structure and ground state.", "In its magnetic order, a distortion strains the crystal by up to 0.9% and shifts atoms by up to 0.03 Å, which is averaged out in the structure that is given."]}, "run_times": {"this_property": ["HSE06 single point with band energies (14 atoms, 48 k-points, bands at 8 k-points, spin-polarised): 26 s on 16 vCPUs (AMD EPYC 9R45)."]}}